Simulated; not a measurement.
{"step": "H in the O vacancy + H on a nearby anion → the vacancy + H₂, in a cell of charge +2", "site": "a vacancy of O", "place": "2.7 Å into the amorphous Al₂O₃ from interface 1, the Ga face, (0001), of Al₀.₂₅Ga₀.₇₅N under Al₂O₃", "stack": "Al₂O₃ on Al₀.₂₅Ga₀.₇₅N(0001)", "series": ["the reactions of one O vacancy (at O234, a vacancy of O) in a stack of Al₂O₃ on Al₀.₂₅Ga₀.₇₅N(0001), by the reagent", "the step H in the O vacancy + H on a nearby anion → the vacancy + H₂, in a cell of charge +2, at the O vacancy of amorphous Al₂O₃ in a stack of Al₂O₃ on Al₀.₂₅Ga₀.₇₅N(0001), by its depth at interface 1, the Ga face, (0001), of Al₀.₂₅Ga₀.₇₅N under Al₂O₃"], "model": "The clean cell has 285 atoms and is 11.5 × 11.5 Å in the plane. It repeats 13 Å of Al₀.₂₅Ga₀.₇₅N and 11 Å of amorphous Al₂O₃, with no vacuum. The cell is a periodic stack of 13 Å of Al₀.₂₅Ga₀.₇₅N(0001), at GaN's r²SCAN lattice in the plane, and 11 Å of amorphous Al₂O₃, of about 3.2 g/cm³. The alloy's Al atoms lie at random, while its band edges are those of an ordered crystal. The channel's two faces have 12 N–Al, 10 Ga–O, 4 Al–O, 3 N–H and 1 Ga–H bonds. The film has just enough oxygen to close every shell. The learned potentials NEP89 and PET-MAD melted the film and cooled it over about 110 ps, with restraints that kept the faces' chosen bonds, the layers and a small dipole, and hindered its crystallising. It was chosen from several such quenches for a clean gap and a weak field in the channel, in r²SCAN, as Al₂O₃ on GaN(0001), whose elements were then changed. r²SCAN made and undid 24 defects in it, to let it settle, and relaxed its atoms and its period. A real interface has many local structures, and this is only one model. The disorder of so small a cell leaves a built-in field of about 0.6 V/nm in the film, in HSE06, which shifts its levels with depth. The Al₂O₃ has partly ordered, following the crystal, with its O in five planes, so it is no true glass, though its band edges are taken as the glass's.", "method": "Plane-wave PAW DFT in our DFT code, with waves that fade out about a cutoff of 510 eV and end at 561, the one k-point (¼, ¼, ¼) and 0.01 eV of Gaussian smearing. A model of springs sketched routes for this step, with its possible partners and the sides from which they meet. A learned potential followed those, and proposed 4 routes. The meta-GGA r²SCAN took a single point at each one's top, and relaxed the ends of each, with all atoms free in a fixed lattice. It ran a climbing-image nudged elastic band of five inner images on 3 of them, and the one with about the lowest top is given, with a preference for the named bonds and for low ends. The screened hybrid HSE06 then relaxed that route's ends and band again. The values in the double range-separated hybrid HISS are single points on HSE06's structures. A charge's periodic images are removed by this study's own solution of Komsa and Pasquarello's model for layered dielectrics. A band edge is the bulk's in the same functional, lined up by the potential in its layer. Every functional's start, top and end were solved with a search for lower electronic states. This is one step at one site of one model, and another mechanism can be lower. The energies have no vibrations, tunnelling or temperature.", "known_errors": "Against 10 measured activation energies of H₂'s reaction with dangling bonds and of the H's loss, with zero-point terms, HSE06 was 0.35 eV off on average (16% of their size). That missed our marks, but beat predicting no change between like cases. The others' mean misses were: HISS 0.36 eV (17%), r²SCAN 0.39 eV (18%). At the Si and Ge of a channel, its barriers counted from H₂ in the gas were on average 0.33 eV too low (21%), and its energies to free an H atom 0.48 eV too high (18%). Some of the measured barriers count from H₂ dissolved in the oxide, which could move that first error by 0.1 eV (6%) either way. Those are all in Si, SiGe, SiC or SiO₂, and no other material's, passivant's or step's energy was checked. In 162 cases drawn at random, a wider search from another seed found a top over 0.1 eV lower in r²SCAN for 11, by up to 1.05 eV (65% of its barrier). In 124 cases, VASP's r²SCAN barrier on the same structures differed by 0.01 eV on average (0.9%).", "notes": ["In r²SCAN another route's end, with the products placed otherwise, lies 0.82 eV under this one's, so the barrier from there is that much higher."], "conventions": "The reaction energy is the end's less the start's. Each is this route's own local minimum, with the reactants or the products side by side, and their lowest form can lie well under it. Atoms keep their numbers in the clean stack, but for added ones and the site's own H, which follow those, and z runs across the layers. Each near atom is given in one periodic image, so a bond may cross the cell's edge. An IAO charge is an atom's charge in our DFT code's intrinsic atomic orbitals. This thin cell's gap is wider than the bulk's, so it can hold a carrier on atoms that it would leave in a thick layer.", "bonds_in_HSE06": {"broken": ["Al209–H286", "O217–H287"], "formed": ["O217–Al276", "H286–H287"]}, "barrier_eV": {"HSE06": 1.17, "HISS": 1.19, "r²SCAN": 1.09}, "reverse_barrier_eV": {"HSE06": 0.6, "HISS": 0.59, "r²SCAN": 0.57}, "reaction_energy_eV": {"HSE06": 0.57, "HISS": 0.6, "r²SCAN": 0.52}, "agreement_of_the_functionals": {"spread_of_the_barrier": "0.10 eV, or 9% of HSE06's barrier", "all_give_the_reaction_energy_one_sign": true}, "paths": {"HSE06": {"distance_along_it_angstrom": [0.0, 0.94, 1.96, 2.96, 3.86, 5.09, 6.17], "uncorrected_energy_eV": [0.0, 0.16, 0.42, 0.8, 1.16, 0.78, 0.56], "lengths_angstrom": {"Al189–H286": [1.97, 1.91, 1.98, 2.22, 2.28, 2.08, 2.21], "Al196–H286": [2.98, 2.97, 3.04, 3.2, 3.21, 3.13, 2.67], "Al209–H286": [1.93, 1.99, 2.14, 2.57, 2.79, 2.92, 2.67], "O217–Al276": [3.08, 3.03, 3.03, 2.96, 2.98, 2.03, 1.87], "O217–H287": [0.97, 0.95, 0.96, 1.02, 1.62, 1.82, 2.48], "Al276–H286": [1.64, 1.64, 1.63, 1.61, 1.78, 1.9, 1.86], "H286–H287": [3.17, 2.64, 1.78, 1.22, 0.79, 0.76, 0.75]}}, "r²SCAN": {"distance_along_it_angstrom": [0.0, 1.03, 2.01, 3.01, 3.98, 5.08, 6.2], "uncorrected_energy_eV": [0.0, 0.16, 0.45, 0.82, 1.09, 0.76, 0.51], "lengths_angstrom": {"Al189–H286": [1.96, 1.91, 1.98, 2.24, 2.25, 2.09, 2.23], "Al196–H286": [2.98, 2.98, 3.05, 3.21, 3.15, 3.11, 2.66], "Al209–H286": [1.93, 1.99, 2.15, 2.56, 2.79, 2.91, 2.7], "O217–Al276": [3.08, 3.04, 3.04, 2.97, 2.98, 2.08, 1.88], "O217–H287": [0.97, 0.96, 0.96, 1.04, 1.69, 1.82, 2.49], "Al276–H286": [1.64, 1.64, 1.63, 1.61, 1.8, 1.9, 1.87], "H286–H287": [3.17, 2.58, 1.73, 1.17, 0.79, 0.76, 0.75]}}}, "hydrogen's_vibrations_in_r²SCAN": {"moving_atoms_with_all_others_held": ["H286", "H287"], "harmonic_modes_per_cm": {"start": [696, 896, 1025, 1138, 1818, 3429], "top": [321, 562, 843, 1144, 1549, 3628], "end": [529, 586, 687, 1189, 1208, 4207]}, "note": "The top's unstable mode needs atoms that are held here, so it isn't among these, and the top's zero-point term keeps a mode too many.", "zero_point_energy_to_add_eV": {"barrier": {"H": -0.059, "D": -0.042}, "reverse_barrier": {"H": -0.022, "D": -0.016}, "reaction_energy": {"H": -0.037, "D": -0.026}}}, "rates": {"about": "Estimates as (kT/h) exp(−barrier/kT), with any zero-point term above, and with no entropy or tunnelling. They are for atoms that already lie as at that end, so the supply of a reactant isn't in them. A barrier under 0.15 eV has none, nor has a path with no top between its ends, or an end that is held or that lies over a dip. The isotope ratio is from the harmonic partition functions of the modes above. An error of 0.1 eV is a factor of 18 at 125 °C, and of 6 at 400 °C.", "forward at 125 °C": {"log10_per_second": {"HSE06": -1.1, "HISS": -1.4, "r²SCAN": -0.1}, "spread_in_decades": 1.3, "rate_over_that_with_D_for_every_moving_H": 1.4}, "forward at 400 °C": {"log10_per_second": {"HSE06": 4.8, "HISS": 4.7, "r²SCAN": 5.4}, "spread_in_decades": 0.7, "rate_over_that_with_D_for_every_moving_H": 1.1}, "reverse at 125 °C": {"log10_per_second": {"HSE06": 5.6, "HISS": 5.7, "r²SCAN": 6.0}, "spread_in_decades": 0.4, "rate_over_that_with_D_for_every_moving_H": 1.2}, "reverse at 400 °C": {"log10_per_second": {"HSE06": 8.8, "HISS": 8.9, "r²SCAN": 9.0}, "spread_in_decades": 0.2, "rate_over_that_with_D_for_every_moving_H": 1.1}}, "electrons_in_HSE06": {"gap of Al₀.₂₅Ga₀.₇₅N, eV": 3.71, "start": {"iao_charges": {"H286": -0.27, "H287": 0.37, "Al276": 1.3, "Al189": 1.24, "Al209": 1.27, "Al196": 1.36, "O217": -0.79}}, "top": {"iao_charges": {"H286": 0.01, "H287": 0.11, "Al276": 1.37, "Al189": 1.27, "Al209": 1.31, "Al196": 1.36, "O217": -0.94}}, "end": {"iao_charges": {"H286": 0.03, "H287": 0.09, "Al276": 1.34, "Al189": 1.28, "Al209": 1.31, "Al196": 1.34, "O217": -0.9}}}, "ends_in_HSE06": {"start": [{"atom": "H286", "bonds_angstrom": {"Al276": 1.641, "Al209": 1.933}, "bond_angles_degrees": [136.0]}, {"atom": "H287", "bonds_angstrom": {"O217": 0.971}}, {"atom": "Al276", "bonds_angstrom": {"H286": 1.641, "O153": 1.754, "O154": 1.764, "O206": 1.806}, "bond_angles_degrees": [94.7, 95.3, 105.6, 106.6, 122.6, 127.0]}, {"atom": "Al189", "bonds_angstrom": {"O261": 1.777, "O164": 1.833, "O267": 1.841, "O246": 1.88, "O233": 2.041}}, {"atom": "Al209", "bonds_angstrom": {"O239": 1.791, "O181": 1.825, "O217": 1.869, "O233": 1.884, "H286": 1.933, "O261": 1.997}}, {"atom": "Al196", "bonds_angstrom": {"O181": 1.751, "O152": 1.802, "O153": 1.819, "O163": 1.823}, "bond_angles_degrees": [100.6, 102.3, 107.1, 109.9, 116.0, 119.0]}, {"atom": "O217", "bonds_angstrom": {"H287": 0.971, "Al174": 1.769, "Al209": 1.869}, "bond_angles_degrees": [101.4, 113.1, 133.8]}], "end": [{"atom": "H286", "bonds_angstrom": {"H287": 0.752, "Al276": 1.863}, "bond_angles_degrees": [80.0]}, {"atom": "H287", "bonds_angstrom": {"H286": 0.752}}, {"atom": "Al276", "bonds_angstrom": {"O206": 1.792, "O153": 1.807, "O154": 1.828, "H286": 1.863, "O217": 1.873}}, {"atom": "Al189", "bonds_angstrom": {"O261": 1.754, "O246": 1.798, "O267": 1.799, "O164": 1.843, "O233": 2.241}}, {"atom": "Al209", "bonds_angstrom": {"O239": 1.792, "O217": 1.848, "O181": 1.854, "O233": 1.86, "O261": 1.92}}, {"atom": "Al196", "bonds_angstrom": {"O181": 1.747, "O152": 1.79, "O153": 1.819, "O163": 1.83}, "bond_angles_degrees": [100.8, 104.9, 107.9, 109.6, 114.9, 117.1]}, {"atom": "O217", "bonds_angstrom": {"Al174": 1.791, "Al209": 1.848, "Al276": 1.873}, "bond_angles_degrees": [91.8, 121.1, 122.5]}]}, "near_atoms_in_HSE06_angstrom": {"start": {"H287": [0.88, -0.35, 2.86], "H286": [-0.26, -0.45, -0.09], "O217": [0.84, -0.44, 1.89], "Al276": [0.88, 0.09, -1.14], "Al209": [-0.35, -1.76, 1.32], "O267": [-1.96, 1.31, 0.17], "Al189": [-2.23, -0.5, -0.01], "O206": [2.46, -0.18, -0.31], "O154": [0.28, 1.6, -1.81], "O153": [0.95, -1.4, -2.07], "Al174": [2.49, 0.0, 1.44], "O233": [-1.66, -0.55, 1.95], "O261": [-1.89, -2.24, 0.14], "O164": [-2.39, -0.17, -1.8], "O181": [0.76, -2.9, 0.43], "Al262": [-1.87, 1.2, 2.09], "Al196": [0.62, -3.02, -1.31], "Al275": [-0.82, 2.97, -0.97], "O207": [2.49, 1.74, 1.81], "Al211": [-3.26, 1.4, -1.35], "O239": [-0.19, -2.94, 2.66], "O163": [-0.99, -3.47, -2.04], "O169": [3.31, -1.21, 2.39], "Ga149": [-1.89, -0.31, -3.7], "O246": [-3.94, -0.55, 0.77], "Al199": [-2.57, -3.39, -1.05], "O205": [1.62, 0.22, 4.37], "Al252": [0.59, -4.39, 1.7], "O152": [2.05, -3.96, -1.89], "Al195": [-0.24, 0.28, 4.92], "O260": [-0.78, -1.43, 4.55], "Al253": [-4.1, -2.18, 1.53], "Al148": [-0.98, -3.42, -3.86], "Al224": [2.94, -1.11, 4.41], "O225": [0.52, -5.45, 0.17]}, "top, those over 0.1 Å from the start": {"H287": [0.0, 0.0, 0.0], "H286": [-0.38, 0.05, -0.7], "O217": [0.57, -0.3, 1.49], "Al276": [1.26, 0.29, -1.35], "O267": [-2.04, 1.21, 0.22], "Al189": [-2.44, -0.55, 0.05], "O206": [2.58, -0.17, -0.28], "O154": [0.42, 1.74, -1.89], "O153": [1.03, -1.3, -2.06], "Al174": [2.25, -0.03, 1.48], "O233": [-1.81, -0.62, 2.02], "O261": [-1.76, -2.16, 0.08], "Al275": [-0.74, 3.08, -1.03], "O169": [3.14, -1.23, 2.4], "O246": [-4.07, -0.63, 0.83], "Al253": [-4.24, -2.25, 1.62]}, "end, those over 0.1 Å from the start": {"H287": [-0.8, 0.01, -1.19], "H286": [-0.6, -0.72, -1.16], "O217": [0.61, -0.26, 0.83], "Al276": [1.06, 0.09, -0.95], "O267": [-2.0, 1.17, 0.18], "Al189": [-2.48, -0.55, -0.02], "O206": [2.73, -0.16, -0.33], "O154": [0.38, 1.59, -1.74], "O153": [1.1, -1.41, -1.96], "Al174": [2.3, -0.02, 1.37], "O233": [-1.63, -0.6, 2.05], "O261": [-1.79, -2.16, 0.06], "O164": [-2.65, -0.19, -1.82], "Al275": [-0.73, 3.02, -0.98], "O169": [3.06, -1.23, 2.36], "O246": [-4.01, -0.6, 0.92], "Al253": [-4.26, -2.24, 1.64], "Al224": [2.83, -1.08, 4.39]}}, "other_routes_in_r²SCAN": ["Its top lies 0.14 eV over the given one's.", "Its top lies 0.15 eV over the given one's."], "run_times": ["r²SCAN relaxation in our DFT code (285 atoms): 55 s on 16 vCPUs (AMD EPYC).", "r²SCAN single point with a search for lower states in our DFT code, 4 runs (285 to 286 atoms): 111 to 248 s each on 16 vCPUs (AMD EPYC, AMD EPYC 9755, Intel Xeon 6975P-C).", "sketches of the reaction's routes from a model of springs: 4 s on 2 vCPUs (AMD EPYC).", "searches for saddles and their ends with a learned potential, and not DFT (286 atoms): 41 s on one shared H100.", "r²SCAN single point in our DFT code, 4 runs (286 atoms): 38 to 109 s each on 16 vCPUs (AMD EPYC, AMD EPYC 9755, Intel Xeon).", "r²SCAN relaxation of a reaction's end in our DFT code, 8 runs (286 atoms): 91 to 193 s each on 16 vCPUs (AMD EPYC, AMD EPYC 9755, Intel Xeon).", "r²SCAN elastic band in our DFT code, 3 runs (286 atoms): 692 to 1,203 s each on 16 vCPUs (AMD EPYC).", "HSE06 relaxation in our DFT code (285 atoms): 322 s on 16 vCPUs (AMD EPYC).", "HSE06 single point with a search for lower states in our DFT code (285 atoms): 36 s on one H200.", "HSE06 relaxation of a reaction's end in our DFT code, 2 runs (286 atoms): 388 to 406 s each on 16 vCPUs (Intel Xeon).", "HSE06 elastic band in our DFT code (286 atoms): 3,942 s on 32 vCPUs (Intel Xeon).", "HSE06 single point with a search for lower states in our DFT code, 3 runs (286 atoms): 35 to 36 s each on one H100.", "HISS single point with a search for lower states in our DFT code, 3 runs (286 atoms): 50 to 51 s each on one H100.", "HISS single point with a search for lower states in our DFT code (285 atoms): 59 s on one H200.", "r²SCAN displacements of hydrogen in our DFT code, 3 runs (286 atoms): 820 to 934 s each on 16 vCPUs (Intel Xeon)."]}